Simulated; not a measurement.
{"formula": "AgGa2Sn2", "space_group": "P4/mbm", "property": "Bader charges", "method": {"name": "r²SCAN, with Bader's analysis of the density", "program": "our DFT code", "known_error": "In our tests on over 100 crystals, our DFT code's and VASP's mean charges of an element differed by 0.01 e in the median, and by about 0.3 e at most, in perchlorates, where our DFT code's match a calculation with all the electrons."}, "notes": ["A Bader charge is not an oxidation state: in a salt it's usually smaller, and in an alloy it also counts how the atoms share the space.", "Our own script averages the atoms' charges, and gives any maximum of the density on a bond between two like atoms of a non-metal or metalloid to those atoms.", "Electrons between the atoms, as in an electride, count as an atom's unless the density has a maximum there.", "The values leave out spin–orbit coupling.", "The remaining notes are on the crystal's structure and ground state.", "r²SCAN puts grey tin, the reference for Sn, about 0.1 eV per atom too far below white tin, the metal (against the real difference in Mehl et al., arXiv:2010.07168). So a metal's formation energy can be about 0.1 eV too high for each Sn atom, as our fit to measured intermetallics also finds, with a wide scatter. That changes its energy above the hull only where elemental Sn is a competing phase."], "structure": {"cell": {"a": 7.079, "c": 4.345}, "sites": [["Ag", "2a", 0, 0, 0], ["Ga", "4g", 0.1298, 0.6298, 0], ["Sn", "4h", 0.3168, 0.8168, 0.5]], "relaxed_in": "r²SCAN", "starting_structure": "a calculated one from the Alexandria database"}, "values": {"mean_charges_e": {"Ag": -0.19, "Ga": -0.07, "Sn": 0.16}, "mean_basin_volumes_Å3": {"Ag": 21.6, "Ga": 18.3, "Sn": 25.4}}, "ground_state": {"method": "r²SCAN", "program": "our DFT code", "energy_above_hull_meV_per_atom": 192, "magnetic_order": "none"}, "run_times": {"this_property": ["Our DFT code, r²SCAN single point with Bader charges (10 atoms, 400 k-points): 38 s on 4 vCPUs (Intel Xeon)."]}}